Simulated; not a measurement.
{"title": "Selective deposition: a molecule's loss from a full layer of BuSH [butanethiol] on hydroxylated monoclinic HfO₂(-111), with 2.3 terminal OH and 2.3 bridging OH per nm², by heat", "notation": "A star marks what is bound to the surface. Where an atom or a bond is called the face's, it may be the layer's.", "scope": "Only a few sorts of loss were searched, and “the by-product” is whatever leaves the layer. The molecule's going back as it came isn't among them. A step that takes a proton of the face's was tried only for a molecule with one nearby. No other isomer of what leaves was searched.", "series": [{"series": "Selective deposition: a molecule's loss from a layer of BuSH [butanethiol] on each surface, by heat", "what_changes": "the surface"}, {"series": "Selective deposition: a molecule's loss from a layer of each inhibitor on hydroxylated monoclinic HfO₂(-111), with 2.3 terminal OH and 2.3 bridging OH per nm², by heat", "what_changes": "the inhibitor"}], "method": {"slab": "The slab was cut from the bulk crystal, with 3 trilayers, of which the lowest is held. Water was split on it, at places that were sought with the learned potential PET-MAD and ranked in r²SCAN+rVV10. Its back has the same ending, which is held too. It carries a layer of C₄H₉S from BuSH, held by S–Hf bonds, in place of some of the face's OH (BuSH + OH* → C₄H₉S* + H₂O), with 5 in the cell, or 3.8 per nm². Learned potentials proposed that packing, and it's full by our own criterion. For each sort of loss up to three molecules were tried, from the half that the potential finds better held (or the nearest pairs, for a disulfide), and the easiest is given. A weaker one may go sooner, and the last ones later. For this record DFT relaxed all but the 45 held atoms of the slab's 186 (Hf₃₆C₂₀H₅₂S₅O₇₃), in a periodic cell of 11.87 by 12.09 Å at 114° (1.31 nm²) that is 32.5 Å high.", "dft": "Plane-wave PAW DFT, with a cutoff of 540 eV (around which the plane waves fade out), the Γ point alone, Gaussian smearing of 0.01 eV and a dipole correction. Each gas is one molecule in a box, at the same cutoff. Structures were converged on r²SCAN+rVV10's own forces, to 0.03 eV/Å unless a doubt says otherwise, by our optimiser, in which a learned potential only chooses the next point. Each energy is then a single point with a search for lower electronic states, magnetic ones included. The values in HSE06-D3(BJ), optB88-vdW, rev-vdW-DF2 and ωB97M-V are such single points on r²SCAN+rVV10's structures, and not those methods' own minima or saddles.", "search_for_reactions": "The sorts of reaction were chosen by rule, from the molecule's groups and the face's sites. Each was searched with the potential PET-MAD (PET-MAD-S 1.6, learned from r²SCAN without spin), with D3(BJ) added, from many conformers at a few sites of each kind, by climbing from half-made bonds and by driving them. DFT followed the likeliest paths of the likeliest sorts, going by their tops and by how firmly their products are held. A product is its own path's, and a lower one may lie at another site. A saddle has a negative curvature in DFT, and was followed down on both sides. No barrier was searched for between the layer and a path's own start. A lower path, or another reaction altogether, may exist.", "warnings": "The optimiser's points go through the program's interface for dynamics, which can warn of a trajectory's energy whenever the search jumps to an unrelated structure. A real change of electronic state at a given structure shows against its single point, and is then listed as a doubt.", "states": "All of these are r²SCAN+rVV10's, unless a key names another method. An atom's number is its place in the cell, and a bonded neighbour is any atom within about 1.3 times the sum of the covalent radii, which at a saddle can be a mere contact. Energies count from the surface before the step, with any arriving gas far away. An imaginary wavenumber is from DFT's curvature along a direction that the optimiser's model gave, so its size is a lower limit. A slab's gap and edges are those of the whole thin slab at its k-points, surface states and underside included, so they aren't the material's own. Where a molecule has no bound empty level, its LUMO is a state of its box. The dipole is the whole cell's, and is positive where its positive end is on top. Lists of vibrations hold the other atoms still, and so can give a smaller imaginary one. Positions are those of the molecule and the atoms that hold it, with the vacuum along +z."}, "known_errors": ["This method's transition states missed our check against measurements: r²SCAN+rVV10 put 18 of 19, mostly of small molecules on silicon and metals, lower against the gas than experiments do, and was off by 0.38 eV on average (76% of their mean size, or 3.7 decades in a rate at 250 °C), and rev-vdW-DF2 by 0.30 eV (59%). A second check judged r²SCAN+rVV10's mean errors by pass marks that we fixed beforehand. Its measurements are mostly of small molecules, and its desorptions mostly of weakly bound ones, near 200 K. The 55 free-energy barriers to desorption from metals were 22% off, mostly too high, which passes, but is no better than guessing one value for all (rev-vdW-DF2 was 30% off, mostly too low, and misses). Without Au and Ag r²SCAN+rVV10's error is 32%, which would miss. The 31 on bare oxides and graphite were 18% off, which passes (rev-vdW-DF2 was 29% off, and misses). The 20 prefactors of desorption were 1.5 decades off, mostly too high, which only just passes, but is no better than guessing one value for all. The 16 free-energy barriers to a first reaction on metals were 26% off, mostly too low, which misses (rev-vdW-DF2 was 26% off, mostly too low, and misses). The 14 free-energy barriers to a layer's decomposition on metals were 51% off, mostly too high, which misses, and is no better than guessing one value for all (rev-vdW-DF2 was 50% off, and misses). The worst was four times too high, in a perfect layer that left its fragments no free site, and 3 more layers gave no value. The 10 chances that a precursor reacts at a collision were 4.2 decades off, too high in 8, which misses, and is no better than guessing one value for all (rev-vdW-DF2 was 4.0 decades off, too high in 8, and misses). About half of those references are our estimates from the dose that saturates a face, whereas the calculation is for its best site. The 12 chances that H₂ or CH₄ reacts at a collision with a metal were 1.6 decades off, too high in 12, which passes (rev-vdW-DF2 was 1.0 decades off, too high in 10, and passes). The 43 full layers' densities were 27% off, which misses. On metals the outcome was right for 42 of 43 molecules that react on heating, and 18 of 27 that leave whole, which misses. Another 5 of its slowest cases hadn't ended. No rate was checked for a precursor of Mo, Ru or Hf, on a native oxide, or for any precursor on a layer.", "Outside the rates, energies are electronic ones, extrapolated to no smearing, with no zero-point, thermal or entropy terms and no spin–orbit coupling. They hold for this slab and coverage, and the slab's size wasn't varied for this case.", "The layer is one small, perfect patch, and its neighbours' rearranging adds noise to every energy. A molecule beside a gap, a step or an earlier loss may go much sooner. One that has made further bonds to the face or to its neighbours, which this layer leaves out, may go much later.", "These are calculated steps on ideal slabs, and no forecast of whether or where a film grows, even where the methods agree. A rule that we built on such steps called 22 of 50 published cases of selective deposition rightly (44%), where always saying “no selectivity” gets 25."], "doubts": ["A terminal OH can lean over to bridge two Hf at almost no change of energy, so an adsorbate can move it. On the like face of ZrO₂ every OH is bridging.", "Some of these results are doubtful; see the notes after them."], "reactions": [{"sort": "leaving with a proton of the face's", "equation": "C₄H₉S* + H* → BuSH", "reacting_bonds": {"where_the_path's_search_began": "with the proton of an OH bonded to two Hf, for the first molecule that was tried", "bonds_to_form": ["H116–S135"], "bonds_to_break": ["O115–H116"], "bonds_free_to_break_or_stay": ["S135–Hf99"]}, "outcome": "One saddle was found on the path.", "doubts": ["Some of these results are doubtful; see the notes after them."], "values": [{"quantity": "energy of the highest saddle, from the surface before it", "eV": {"r²SCAN+rVV10": 0.88, "HSE06-D3(BJ)": 0.94, "optB88-vdW": 0.75, "rev-vdW-DF2": 0.78, "ωB97M-V": 0.92}, "agreement": "The slab's 5 methods with dispersion agree on the sign, and span 0.19 eV, or 22% of r²SCAN+rVV10's value."}, {"quantity": "reaction energy with all the products on the surface, from the surface before it", "eV": {"r²SCAN+rVV10": 0.66, "HSE06-D3(BJ)": 0.73, "optB88-vdW": 0.52, "rev-vdW-DF2": 0.55, "ωB97M-V": 0.67}, "agreement": "The slab's 5 methods with dispersion agree on the sign, and span 0.21 eV, or 32% of r²SCAN+rVV10's value."}, {"quantity": "reaction energy with the by-product in the gas, from the surface before it", "eV": {"r²SCAN+rVV10": 1.94, "HSE06-D3(BJ)": 2.13, "optB88-vdW": 1.94, "rev-vdW-DF2": 1.71, "ωB97M-V": 2.07}, "agreement": "The slab's 5 methods with dispersion agree on the sign, and span 0.42 eV, or 22% of r²SCAN+rVV10's value."}, {"quantity": "desorption energy of the by-product, which includes the surface's relaxation afterwards, with no barrier searched for", "eV": {"r²SCAN+rVV10": 1.29, "HSE06-D3(BJ)": 1.4, "optB88-vdW": 1.42, "rev-vdW-DF2": 1.15, "ωB97M-V": 1.4}, "agreement": "The slab's 5 methods with dispersion agree on the sign, and span 0.27 eV, or 21% of r²SCAN+rVV10's value."}], "states": [{"state": "the path's start", "is": "a minimum", "energy_eV": 0.0, "lengths_Å": {"H116–S135": 2.28, "O115–H116": 0.99, "S135–Hf99": 2.55}}, {"state": "the saddle", "is": "a saddle", "energy_eV": 0.88, "lengths_Å": {"H116–S135": 1.34, "O115–H116": 4.25, "S135–Hf99": 2.73}, "angles_deg": {"O115–H116–S135": 51, "Hf99–S135–H116": 128}, "imaginary_wavenumber_per_cm": 199, "bonded_neighbours_Å": {"Hf99": "O94 2.03, O90 2.08, O87 2.15, O76 2.15, O103 2.15, O110 2.15, S135 2.73", "O115": "Hf93 1.97, Hf106 1.98", "H116": "S135 1.34", "S135": "H116 1.34, C134 1.81, Hf99 2.73"}, "bader_charges_e": {"Hf99": 2.68, "O115": -1.26, "H116": 0.02, "S135": -0.08}, "gap_eV": {"r²SCAN+rVV10": 3.84, "HSE06-D3(BJ)": 4.72}, "dipole_e_Å": 0.52}, {"state": "the path's end", "is": "a minimum", "energy_eV": 0.66, "lengths_Å": {"H116–S135": 1.35, "O115–H116": 4.38, "S135–Hf99": 2.76}, "bonded_neighbours_Å": {"Hf99": "O94 2.03, O90 2.08, O103 2.13, O87 2.15, O110 2.16, O76 2.16, S135 2.76", "O115": "Hf106 1.98, Hf93 1.99", "H116": "S135 1.35", "S135": "H116 1.35, C134 1.82, Hf99 2.76"}, "bader_charges_e": {"Hf99": 2.67, "O115": -1.26, "H116": -0.03, "S135": -0.01}, "gap_eV": {"r²SCAN+rVV10": 3.78, "HSE06-D3(BJ)": 4.66}, "dipole_e_Å": 0.47}, {"state": "the surface after the step", "is": "a minimum", "bonded_neighbours_Å": {"Hf99": "O94 2.02, O90 2.08, O76 2.09, O110 2.10, O103 2.13, O87 2.15", "O115": "Hf93 1.97, Hf106 1.97"}, "bader_charges_e": {"Hf99": 2.68, "O115": -1.25}, "gap_eV": {"r²SCAN+rVV10": 3.8, "HSE06-D3(BJ)": 4.67}, "band_edges_from_the_vacuum_eV": {"r²SCAN+rVV10": {"highest_filled": -5.6, "lowest_empty": -1.8}, "HSE06-D3(BJ)": {"highest_filled": -6.1, "lowest_empty": -1.43}}, "dipole_e_Å": 0.25}, {"state": "the leaving gas", "is": "a molecule of C₄H₁₀S", "lengths_Å": {"H116–S135": 1.34}, "bonded_neighbours_Å": {"H116": "S135 1.34", "S135": "H116 1.34, C134 1.82"}, "bader_charges_e": {"H116": -0.06, "S135": 0.0}, "homo_lumo_gap_eV": {"r²SCAN+rVV10": 5.38, "HSE06-D3(BJ)": 5.77}}], "vibrations_at_its_top": {"method": "r²SCAN+rVV10, harmonic, with imaginary wavenumbers written as negative", "moving_atoms": "C4H10OS", "zero_point_energy_less_the_reactants_eV": -0.07, "wavenumbers_per_cm": [3096, 3093, 3081, 3062, 3023, 3018, 3010, 3006, 2985, 2693, 1503, 1493, 1489, 1475, 1441, 1393, 1374, 1330, 1325, 1311, 1250, 1232, 1130, 1114, 1063, 1032, 944, 902, 846, 759, 746, 713, 582, 556, 395, 343, 302, 292, 217, 205, 158, 129, 114, 107, 69, 66, 62, -201]}, "positions_Å": {"the saddle": "O76 1.62 5.65 12.54; O87 3.22 7.24 13.87; O90 2.43 3.70 14.05; Hf93 1.38 1.80 14.57; O94 0.09 5.12 15.02; Hf99 2.01 5.65 14.65; O103 0.94 7.48 14.97; Hf106 -1.24 3.45 15.21; O110 4.01 5.27 15.36; O115 0.33 2.59 16.04; H116 3.02 5.08 18.18; C131 -1.43 2.96 20.68; C132 -1.02 4.25 20.00; C133 0.23 4.08 19.12; C134 0.57 5.41 18.47; S135 2.01 5.42 17.37; H136 -1.71 2.21 19.94; H137 -0.62 2.56 21.29; H138 -2.29 3.12 21.34; H139 -0.83 5.03 20.74; H140 -1.84 4.62 19.37; H141 1.07 3.74 19.74; H142 0.06 3.32 18.35; H143 0.71 6.20 19.21; H144 -0.24 5.73 17.81", "the surface after the step": "O76 1.62 5.65 12.53; O87 3.24 7.26 13.85; O90 2.44 3.70 14.04; Hf93 1.38 1.79 14.56; O94 0.13 5.13 15.12; Hf99 2.00 5.66 14.58; O103 0.96 7.48 14.95; Hf106 -1.23 3.45 15.23; O110 3.89 5.30 15.44; O115 0.34 2.58 16.04"}, "notes_on_the_results": {"doubts": ["At the saddle none of the step's own bonds is clearly forming or breaking: each is either well beyond a bond's length or little changed by the unstable mode, in which H116 moves most. So it's either a very loose saddle or that of another motion on the way, such as a group's turning. Values that rest on it are this path's, and a better path may lie lower."]}}, {"sort": "loss of an alkene", "equation": "C₄H₉S* → C₄H₈ + S* + H*", "reacting_bonds": {"where_the_path's_search_began": "with a hydrogen going to an OH bonded to two Hf, for the third molecule that was tried", "bonds_to_form": ["H127–O115"], "bonds_to_break": ["S121–C120", "C119–H127"]}, "outcome": "One saddle was found on the path.", "values": [{"quantity": "energy of the highest saddle, from the surface before it", "eV": {"r²SCAN+rVV10": 2.73, "HSE06-D3(BJ)": 2.95, "optB88-vdW": 2.61, "rev-vdW-DF2": 2.59, "ωB97M-V": 3.08}, "agreement": "The slab's 5 methods with dispersion agree on the sign, and span 0.49 eV, or 18% of r²SCAN+rVV10's value."}, {"quantity": "reaction energy with all the products on the surface, from the surface before it", "eV": {"r²SCAN+rVV10": 1.94, "HSE06-D3(BJ)": 2.01, "optB88-vdW": 1.82, "rev-vdW-DF2": 1.83, "ωB97M-V": 1.98}, "agreement": "The slab's 5 methods with dispersion agree on the sign, and span 0.19 eV, or 10% of r²SCAN+rVV10's value."}, {"quantity": "reaction energy with the by-product in the gas, from the surface before it", "eV": {"r²SCAN+rVV10": 2.58, "HSE06-D3(BJ)": 2.75, "optB88-vdW": 2.6, "rev-vdW-DF2": 2.38, "ωB97M-V": 2.77}, "agreement": "The slab's 5 methods with dispersion agree on the sign, and span 0.39 eV, or 15% of r²SCAN+rVV10's value."}, {"quantity": "desorption energy of the by-product, which includes the surface's relaxation afterwards, with no barrier searched for", "eV": {"r²SCAN+rVV10": 0.64, "HSE06-D3(BJ)": 0.74, "optB88-vdW": 0.78, "rev-vdW-DF2": 0.56, "ωB97M-V": 0.78}, "agreement": "The slab's 5 methods with dispersion agree on the sign, and span 0.22 eV, or 34% of r²SCAN+rVV10's value."}], "states": [{"state": "the saddle", "is": "a saddle", "energy_eV": 2.73, "lengths_Å": {"H127–O115": 1.21, "S121–C120": 2.63, "C119–H127": 1.45}, "angles_deg": {"C119–H127–O115": 170}, "imaginary_wavenumber_per_cm": 1195, "bonded_neighbours_Å": {"O115": "H116 1.00, H127 1.21, Hf93 2.28, Hf106 2.29", "C119": "H128 1.09, C120 1.38, C118 1.51", "C120": "H129 1.08, H130 1.08, C119 1.38", "S121": "Hf97 2.56, Hf107 2.65", "H127": "O115 1.21"}, "bader_charges_e": {"O115": -1.27, "C119": -0.16, "C120": -0.02, "S121": -1.05, "H127": 0.48}, "gap_eV": {"r²SCAN+rVV10": 2.57, "HSE06-D3(BJ)": 3.27}, "dipole_e_Å": 0.29}, {"state": "the path's end", "is": "a minimum", "energy_eV": 1.94, "lengths_Å": {"H127–O115": 0.99, "S121–C120": 3.52, "C119–H127": 2.9}, "bonded_neighbours_Å": {"O115": "H127 0.99, H116 1.06, Hf93 2.33, Hf106 2.39", "C119": "H128 1.09, C120 1.33, C118 1.50", "C120": "H130 1.08, H129 1.08, C119 1.33", "S121": "Hf97 2.52, Hf107 2.70, Hf93 3.05", "H127": "O115 0.99"}, "bader_charges_e": {"O115": -1.29, "C119": -0.05, "C120": -0.07, "S121": -1.17, "H127": 0.64}, "gap_eV": {"r²SCAN+rVV10": 3.21, "HSE06-D3(BJ)": 4.04}, "dipole_e_Å": 0.15, "other_bonds_since_the_reactants": "Hf93–S121 formed"}, {"state": "the surface after the step", "is": "a minimum", "lengths_Å": {"H127–O115": 1.0}, "bonded_neighbours_Å": {"O115": "H127 1.00, H116 1.05, Hf93 2.31, Hf106 2.39", "S121": "Hf97 2.53, Hf107 2.78, Hf93 2.99", "H127": "O115 1.00"}, "bader_charges_e": {"O115": -1.3, "S121": -1.18, "H127": 0.62}, "gap_eV": {"r²SCAN+rVV10": 3.35, "HSE06-D3(BJ)": 4.19}, "band_edges_from_the_vacuum_eV": {"r²SCAN+rVV10": {"highest_filled": -5.37, "lowest_empty": -2.02}, "HSE06-D3(BJ)": {"highest_filled": -5.82, "lowest_empty": -1.63}}, "dipole_e_Å": 0.13, "other_bonds_since_the_reactants": "Hf93–S121 formed"}]}], "rates": {"about": "Rates are by transition-state theory, from each named method's energies on r²SCAN+rVV10's structures, with a value for each temperature. The spread is the range of the methods' logarithms. rev-vdW-DF2 and optB88-vdW are close kin, so their agreement shows little. Gases are ideal, with their translation, rigid rotation, symmetry number and spin. Calculated vibrations are r²SCAN+rVV10's harmonic ones, of the whole molecule and of the surface's light atoms that it engages. A small imaginary one counts as real, and any under 50 cm⁻¹ is raised to that. Estimated vibrations come from a rule of ours, which turns a gas's rigid motions into soft vibrations and is fitted to calculated ones, so their prefactors are only typical ones. On 919 calculated states, most of them outside that fit, it misses the free energy's thermal part by 12% on average (about 13-fold in a rate at 280 °C), and by far more with bulky ligands, so it's shifted to match a like calculated state where there is one. Every site is taken to cover 0.2 nm², to match the calculated one, to ignore its neighbours and to trap each molecule that strikes it while it's empty. Desorption follows from that by detailed balance. “At once” marks a constant over kT/h, about 10¹³ s⁻¹, where this theory fails and no spread is given. A reaction's rate is how fast an unreacted site is converted for good, if that were its only reaction. A layer's group that leaves as a molecule counts as lost only once it's in the gas. Tunnelling, other conformers and a weakly bound molecule's free gliding are left out, so the spread isn't the whole error. These are single steps on an ideal face, and not rates of growth.", "celsius": [150, 250, 350, 450], "reactions": [{"equation": "C₄H₉S* + H* → BuSH", "vibrations": "calculated", "over_its_transition_state": {"log10_prefactor_per_second_at_250_C": 13.2, "arrhenius_activation_energy_eV_at_250_C": {"r²SCAN+rVV10": 0.84, "rev-vdW-DF2": 0.74, "optB88-vdW": 0.71, "HSE06-D3(BJ)": 0.9, "ωB97M-V": 0.87}, "log10_rate_constant_per_second": {"r²SCAN+rVV10": [3.2, 5.1, 6.4, 7.3], "rev-vdW-DF2": [4.4, 6.0, 7.2, 8.0], "optB88-vdW": [4.7, 6.3, 7.4, 8.2], "HSE06-D3(BJ)": [2.5, 4.5, 5.9, 6.9], "ωB97M-V": [2.8, 4.8, 6.1, 7.1], "spread": [2.2, 1.8, 1.5, 1.3]}}, "log10_reverse_rate_constant_per_second": {"r²SCAN+rVV10": [10.2, 10.7, 11.0, 11.3], "rev-vdW-DF2": [10.1, 10.6, 11.0, 11.2], "optB88-vdW": [10.1, 10.6, 11.0, 11.2], "HSE06-D3(BJ)": [10.3, 10.8, 11.1, 11.4], "ωB97M-V": [10.0, 10.5, 10.9, 11.2], "spread": [0.3, 0.3, 0.2, 0.2]}, "desorption_of_its_by_product": {"log10_prefactor_per_second_at_250_C": 18.0, "arrhenius_activation_energy_eV_at_250_C": {"r²SCAN+rVV10": 1.17, "rev-vdW-DF2": 1.04, "optB88-vdW": 1.3, "HSE06-D3(BJ)": 1.29, "ωB97M-V": 1.29}, "log10_rate_constant_per_second": {"r²SCAN+rVV10": [4.0, 6.7, 8.5, 9.8], "rev-vdW-DF2": [5.6, 8.0, 9.6, 10.7], "optB88-vdW": [2.4, 5.4, 7.4, 8.8], "HSE06-D3(BJ)": [2.6, 5.6, 7.5, 8.9], "ωB97M-V": [2.6, 5.6, 7.6, 9.0], "spread": [3.2, 2.6, 2.2, 1.9]}}, "log10_rate_per_site_per_second_if_it_were_the_only_reaction": {"r²SCAN+rVV10": [-3.0, 1.1, 3.8, 5.8], "rev-vdW-DF2": [-0.2, 3.4, 5.8, 7.4], "optB88-vdW": [-2.9, 1.2, 3.9, 5.9], "HSE06-D3(BJ)": [-5.3, -0.7, 2.3, 4.5], "ωB97M-V": [-4.6, -0.2, 2.8, 4.9], "spread": [5.1, 4.1, 3.5, 2.9]}}, {"equation": "C₄H₉S* → C₄H₈ + S* + H*", "vibrations": "estimated", "over_its_transition_state": {"log10_prefactor_per_second_at_250_C": 13.2, "log10_rate_constant_per_second": {"r²SCAN+rVV10": [-18.2, -12.2, -8.1, -5.2], "rev-vdW-DF2": [-16.5, -10.9, -7.0, -4.2], "optB88-vdW": [-16.8, -11.1, -7.2, -4.3], "HSE06-D3(BJ)": [-20.8, -14.3, -9.9, -6.7], "ωB97M-V": [-22.3, -15.5, -10.9, -7.6], "spread": [5.8, 4.6, 3.9, 3.4]}}, "log10_rate_per_site_per_second_if_it_were_the_only_reaction": {"r²SCAN+rVV10": [-18.2, -12.2, -8.1, -5.2], "rev-vdW-DF2": [-16.5, -10.9, -7.0, -4.2], "optB88-vdW": [-16.8, -11.1, -7.2, -4.3], "HSE06-D3(BJ)": [-20.8, -14.3, -9.9, -6.7], "ωB97M-V": [-22.3, -15.5, -10.9, -7.6], "spread": [5.8, 4.6, 3.9, 3.4]}}]}, "notes_on_the_results": {"doubts": ["The step C₄H₉S* + H* → BuSH uses up a cell's 1 remaining acidic H, so by itself it can take at most 1 of its 5 molecules, and only thins the layer.", "The layer is crowded, in that its weakest molecule gains 0.5 eV less than a lone one in r²SCAN+rVV10. Any one molecule's loss can relieve that, so a fast loss may only thin the layer."]}, "run_times": ["r²SCAN+rVV10 relaxation, with the learned potential PET-MAD choosing the steps, 3 runs (171 to 186 atoms): 113 to 285 s each on 16 vCPUs (AMD EPYC, Intel Xeon).", "r²SCAN+rVV10 single point, with a search for lower electronic states, 10 runs (171 to 186 atoms): 165 to 573 s each on 16 vCPUs (AMD EPYC, Intel Xeon).", "search for the step's paths with the learned potential PET-MAD and D3(BJ), 2 runs (186 atoms): 3,935 to 4,622 s each on 32 vCPUs (AMD EPYC, Intel Xeon).", "r²SCAN+rVV10 search for saddles and their ends in the DFT code, with the learned potential PET-MAD choosing the steps, 2 runs (186 atoms): 2,347 to 3,005 s each on 16 vCPUs (Intel Xeon).", "r²SCAN+rVV10 relaxation of a molecule in the DFT code, with the learned potential PET-MAD choosing the steps, 2 runs (12 to 15 atoms): 57 to 74 s each on 8 vCPUs (Intel Xeon).", "r²SCAN+rVV10 single point of a molecule in the DFT code, with a search for lower electronic states, 2 runs (12 to 15 atoms): 87 to 108 s each on 8 vCPUs (Intel Xeon).", "rev-vdW-DF2 single point of a molecule in the DFT code, with a search for lower electronic states, 2 runs (12 to 15 atoms): 60 to 79 s each on 8 vCPUs (Intel Xeon).", "optB88-vdW single point of a molecule in the DFT code, with a search for lower electronic states, 2 runs (12 to 15 atoms): 61 to 86 s each on 8 vCPUs (Intel Xeon).", "HSE06-D3(BJ) single point of a molecule in the DFT code, with a search for lower electronic states, 2 runs (12 to 15 atoms): 30 to 97 s each on 8 vCPUs (AMD EPYC, Intel Xeon).", "ωB97M-V single point of a molecule in the DFT code, with a search for lower electronic states, 2 runs (12 to 15 atoms): 231 to 232 s each on 8 vCPUs (Intel Xeon).", "rev-vdW-DF2 single point, with a search for lower electronic states (186 atoms): 315 s on 16 vCPUs (Intel Xeon).", "optB88-vdW single point, with a search for lower electronic states (186 atoms): 155 s on 16 vCPUs (AMD EPYC).", "HSE06-D3(BJ) single point, with a search for lower electronic states (186 atoms): 750 s on 16 vCPUs (AMD EPYC).", "ωB97M-V single point, with a search for lower electronic states (186 atoms): 2,479 s on 16 vCPUs (AMD EPYC).", "rev-vdW-DF2 single points on 3 structures in the DFT code, with a search for lower electronic states, 2 runs (186 atoms): 341 to 982 s each on 16 vCPUs (Intel Xeon).", "optB88-vdW single points on 3 structures in the DFT code, with a search for lower electronic states, 2 runs (186 atoms): 446 to 877 s each on 16 vCPUs (AMD EPYC, Intel Xeon).", "HSE06-D3(BJ) single points on 3 structures in the DFT code, with a search for lower electronic states, 2 runs (186 atoms): 3,003 to 6,073 s each on 16 vCPUs (AMD EPYC, Intel Xeon).", "ωB97M-V single points on 3 structures in the DFT code, with a search for lower electronic states, 2 runs (186 atoms): 6,999 to 19,346 s each on 16 vCPUs (AMD EPYC, Intel Xeon).", "r²SCAN+rVV10 force constants by finite differences in the DFT code, 7 runs (171 to 186 atoms): 119 to 1,983 s each on 16 vCPUs (AMD EPYC, Intel Xeon).", "r²SCAN+rVV10 force constants by finite differences in the DFT code (15 atoms): 386 s on 8 vCPUs (AMD EPYC)."]}